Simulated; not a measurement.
{"formula": "Pt4Ge3Si", "space_group": "Pm", "property": "relaxed structure and formation energy", "method": {"name": "r²SCAN", "program": "our DFT code", "known_error": "On alloys and other crystals with few anions or none in our tests, it missed measured formation enthalpies by 0.05 eV per atom and volumes by 1.5% on average. Its competing phases and elements may have used any of our builds. Put on one zero, their energies agreed within 0.13 meV per atom in nine of ten, but about one magnetic run in fifty ended in another state."}, "notes": ["A learned potential took the relaxation's first steps, and DFT finished it. No distortion of lower symmetry was looked for, except any that an order of spins or orbitals brings, so the crystal may be unstable against one.", "The values with spin–orbit coupling rest on a further run, with no atom moved. All the others leave it out. In our tests on six compounds, our DFT code and VASP differed by 0.01 eV per atom on average in the coupling's effect on the formation energy.", "The hull is built from a list of measured and predicted phases of these elements, in the same method. Most of those were relaxed by a learned potential and then loosely by DFT, which in a few left the potential's cell as it was.", "In our tests the cohesive energies of 22 transition metals missed by 0.4 eV per atom on average, and a compound carries its elements' errors in proportion.", "The states at the Fermi level are averaged over about 0.1 eV.", "A label such as Pt1 counts that element's sites, in the structure's order.", "The formation energy is relative to fcc Pt, diamond Ge and diamond Si.", "Our list of phases has no other structure of this formula, so none was compared."], "values": {"formation_energy_eV_per_atom": -0.522, "energy_above_hull_meV_per_atom": 22, "cohesive_energy_eV_per_atom": 5.4, "band_gap_eV": 0.0, "states_at_fermi_level_per_eV_per_atom": 0.23, "unenhanced_sommerfeld_coefficient_mJ_per_K2_per_mol_of_atoms": 0.54, "density_g_per_cm3": 13.24, "volume_Å3_per_atom": 16.09, "magnetic_order": "none", "formation_energy_with_spin_orbit_eV_per_atom": -0.491, "band_gap_with_spin_orbit_eV": 0.0, "states_at_fermi_level_with_spin_orbit_per_eV_per_atom": 0.24, "dimensions_of_bonding": 3, "is_polar": true, "nearest_neighbours_Å": {"Pt–Si": 2.39, "Pt–Ge": 2.48}, "neighbours": {"Pt1": "4 Ge (1 at 2.48, 2 at 2.53 and 1 at 2.63 Å), 2 Si at 2.65 Å and 3 Pt (1 at 2.86 and 2 at 2.93 Å)", "Pt2": "2 Si at 2.46 Å, 4 Ge (1 at 2.50, 1 at 2.58 and 2 at 2.71 Å) and 4 Pt (1 at 2.86, 1 at 3.02 and 2 at 3.06 Å)", "Pt3": "1 Si at 2.39 Å, 5 Ge (2 at 2.52, 2 at 2.68 and 1 at 2.70 Å) and 4 Pt (1 at 2.92, 2 at 2.93 and 1 at 3.01 Å)", "Pt4": "5 Ge (1 at 2.49, 2 at 2.51 and 2 at 2.67 Å), 1 Si at 2.60 Å and 4 Pt (1 at 2.92, 1 at 3.01 and 2 at 3.06 Å)", "Ge1": "6 Pt at 2.50 to 2.67 Å", "Ge2": "6 Pt at 2.48 to 2.68 Å and 2 Si at 3.00 Å", "Ge3": "6 Pt at 2.49 to 2.71 Å", "Si": "6 Pt at 2.39 to 2.65 Å and 2 Ge at 3.00 Å"}, "shortest_distances_of_other_pairs_Å": {"Ge–Ge": 3.0, "Si–Si": 3.68}, "lowest_mixture_of_other_formulas": [{"formula": "Pt2Ge3", "space_group": "Pnma", "share_of_atoms": 0.625, "formation_energy_eV_per_atom": -0.408, "structure_is_from": "the Materials Project"}, {"formula": "Pt2Si", "space_group": "I4/mmm", "share_of_atoms": 0.375, "formation_energy_eV_per_atom": -0.769, "structure_is_from": "the Materials Project"}], "energy_above_that_mixture_meV_per_atom": 22}, "structure": {"cell": {"a": 5.742, "b": 3.679, "c": 6.094, "beta": 90.15}, "sites": [["Pt", "1a", 0, 0, 0], ["Pt", "1a", 0.4855, 0, 0.1043], ["Pt", "1b", 0.006, 0.5, 0.6256], ["Pt", "1b", 0.4973, 0.5, 0.5052], ["Ge", "1a", 0.1807, 0, 0.3962], ["Ge", "1a", 0.6826, 0, 0.7236], ["Ge", "1b", 0.8098, 0.5, 0.2227], ["Si", "1b", 0.3112, 0.5, 0.8932]], "relaxed_in": "r²SCAN", "before_relaxation": {"source": "a calculated one from the Open Quantum Materials Database", "space_group": "Pm", "cell": {"a": 5.8, "b": 3.707, "c": 6.131, "beta": 90.18}, "sites": [["Pt", "1a", 0, 0, 0], ["Pt", "1a", 0.4838, 0, 0.1062], ["Pt", "1b", 0.0011, 0.5, 0.6269], ["Pt", "1b", 0.4919, 0.5, 0.5065], ["Ge", "1a", 0.1768, 0, 0.3982], ["Ge", "1a", 0.6794, 0, 0.7245], ["Ge", "1b", 0.806, 0.5, 0.2226], ["Si", "1b", 0.3071, 0.5, 0.8956]]}}, "notes_on_the_results": {"notes": ["The relaxed crystal is itself among the listed phases, one from OQMD.", "No lower state came from starting with parallel spins.", "Its electrons could fill whole bands, but these overlap the next by at least 1.70 eV."]}, "run_times": {"relaxation_and_ground_state": ["The learned potential PET-MAD, first guess at the structure, which DFT may not use (8 atoms): 17 s on 4 vCPUs (AMD EPYC).", "Our DFT code, r²SCAN single point, 4 runs (8 atoms): from 13 s (240 k-points, light settings) to 33 s (240 k-points, spin-polarised, light settings) on 4 vCPUs (AMD EPYC), summing to 95 s.", "Our DFT code, r²SCAN single point (8 atoms, 672 k-points): 13 s on 16 vCPUs (AMD EPYC).", "Our DFT code, r²SCAN relaxation (8 atoms, 288 k-points, 6 steps): 13 s on 16 vCPUs (AMD EPYC).", "Our DFT code, r²SCAN single point with band energies (8 atoms, 350 k-points, bands at 476 k-points): 16 s on 16 vCPUs (AMD EPYC).", "Our DFT code, r²SCAN single point with density of states (8 atoms, 160 k-points, 1,280-point k-mesh for the density of states): 12 s on 16 vCPUs (AMD EPYC).", "Our DFT code, r²SCAN+SOC single point with density of states (8 atoms, 160 k-points, 1,280-point k-mesh for the density of states): 56 s on 16 vCPUs (AMD EPYC).", "Together these used 37 vCPU-minutes."]}}